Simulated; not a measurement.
{"formula": "SrCoAs2O7", "space_group": "P2_1/c", "property": "band gap", "method": {"name": "HSE06, without phonons or spin–orbit coupling", "program": "dft", "known_error": "In our tests on 44 magnetic insulators of 3d metals, HSE06 missed the measured gap, mostly an edge of absorption, by 0.7 eV on average, and was usually too wide."}, "notes": ["Excitations within a partly filled d shell can absorb light far below this gap.", "The remaining notes are on the crystal's structure and ground state.", "r²SCAN+U can choose the wrong magnetic order, or give one to a crystal that really has none."], "caution": "The crystal's structure or ground state is in some doubt; see the notes after the results.", "values": {"band_gap_eV": 4.22, "gap_type": "direct", "valence_top_at": "Γ", "conduction_bottom_at": "Γ", "least_direct_gap_eV": 4.22, "sizes_of_the_largest_moments_within_atomic_spheres_μB": {"Co": 2.59}}, "structure": {"cell": {"a": 5.54, "b": 8.386, "c": 14.119, "beta": 112.02}, "sites": [["Sr", "4e", 0.0101, 0.1708, 0.22], ["Co", "4e", 0.276, 0.6424, 0.6073], ["As", "4e", 0.3388, 0.1961, 0.0144], ["As", "4e", 0.4183, 0.0241, 0.6636], ["O", "4e", 0.0977, 0.1746, 0.9003], ["O", "4e", 0.1757, 0.0472, 0.7041], ["O", "4e", 0.2724, 0.0996, 0.1068], ["O", "4e", 0.3068, 0.6182, 0.7646], ["O", "4e", 0.3175, 0.1001, 0.5388], ["O", "4e", 0.3544, 0.6558, 0.4746], ["O", "4e", 0.501, 0.6651, 0.1539]], "relaxed_in": "r²SCAN+U (U = 2.3 eV on Co)", "starting_structure": "a measured one from the Crystallography Open Database"}, "ground_state": {"method": "r²SCAN+U", "program": "dft", "energy_above_hull_meV_per_atom": 0, "band_gap_eV": 3.31, "magnetic_order": "antiferromagnetic", "kind_of_order_is_decided_in_this_method": false}, "notes_on_the_results": {"notes": ["The remaining notes are on the crystal's structure and ground state.", "The magnetic order is undecided, since the lowest states are too close to rank with confidence.", "The gap depends on the order: in r²SCAN+U and on the same k-points, another state, with a net moment of 1.5 μB per formula unit, has a gap that is 0.07 eV narrower."]}, "run_times": {"this_property": ["HSE06 single point with band energies (44 atoms, 18 k-points, bands at 6 k-points, spin-polarised): 5.2 min on 32 vCPUs (AMD EPYC)."]}}